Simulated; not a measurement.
{"formula": "HgGa4P4Se", "space_group": "R3m", "property": "point defect", "of": {"defect": "Mg on Ga's site", "site": ["Ga", "3a", 0, 0, 0.5885]}, "method": {"name": "r²SCAN supercell at one k-point, searched from several starting structures in PBEsol, corrected for its size, and set against HSE06's band edges", "program": "VASP 6.6.1, with our DFT code for the band edges and the permittivity, and pydefect 0.10.1 for the correction", "known_error": "Twenty-four acceptors' levels were 0.26 eV from measured ones on average, and mostly too deep; formation energies were 0.5 eV off for Schottky and Frenkel pairs, nearly all in halides, and a like calculation of neutral oxygen vacancies was 0.8 eV off."}, "notes": ["Only the nearest neighbours are listed, so longer bonds may be left out.", "The remaining notes are on the crystal's structure and ground state.", "With spin–orbit coupling a gap in r²SCAN is usually too narrow, so it needn't be nearer the real one than the gap without."], "caution": "The crystal's structure or ground state is in some doubt; see the notes after the results.", "values": {"host_band_gap_eV": 1.63, "stable_charges": [0, -1], "transition_levels": [{"charges": "0/-1", "above_valence_band_eV": 0.05, "below_conduction_band_eV": 1.58, "kind": "shallow acceptor"}], "formation_energy_with_fermi_level_at_valence_band_top_eV": {"0": 1.57, "-1": 1.63}, "formation_energy_with_fermi_level_in_mid_gap_eV": 0.81, "growth_for_these_energies": {"favours_the_defect": "most", "chemical_potentials_from_elements_at_0_K_eV": {"Mg": -2.4, "Ga": -1.04}, "in_equilibrium_with": ["the phases into which the crystal would decompose, in its place", "solid GaP from the Materials Project", "solid HgP₂ (structure by analogy)", "solid HgGa₂Se₄ from the Materials Project", "solid MgSe from the Materials Project"]}}, "structure": {"cell": {"a": 3.904, "c": 49.27}, "sites": [["Hg", "3a", 0, 0, 0], ["Ga", "3a", 0, 0, 0.1919], ["Ga", "3a", 0, 0, 0.398], ["Ga", "3a", 0, 0, 0.5885], ["Ga", "3a", 0, 0, 0.795], ["P", "3a", 0, 0, 0.0494], ["P", "3a", 0, 0, 0.2399], ["P", "3a", 0, 0, 0.4461], ["P", "3a", 0, 0, 0.843], ["Se", "3a", 0, 0, 0.6374]], "relaxed_in": "r²SCAN", "starting_structure": "a calculated one, made by putting other elements into a structure from the Materials Project or the Crystallography Open Database and relaxing it with the learned potential PET-OMat"}, "ground_state": {"method": "r²SCAN", "program": "our DFT code", "energy_above_hull_meV_per_atom": 29, "magnetic_order": "none"}, "notes_on_the_results": {"notes": ["Charges from +1 to −1 were calculated, in a supercell of 70 atoms whose images lie 10.3 Å apart. There, at one mean-value k-point, away from Γ, VASP relaxed nine defect structures with PBEsol, and then, with r²SCAN, the best at each charge that the defect held. A relaxation stops, often at its first step in the second functional, once it is predicted to gain under 4 meV more in the first or 8 meV in the second, and that gain is counted. One that runs out of steps may have up to 50 meV left. The size correction (after Kumagai and Oba) uses a static permittivity of 12.9 to 14.5 by axis. Of three sites it is on the one that is lowest at a charge of −1, by 0.29 and 0.33 eV in PBEsol. Its other charges were started only there, and on another site its levels may differ. Of the four sites that Ga has, only three were calculated.", "Aligned by the mean electrostatic potential, HSE06's valence-band top lies 0.26 eV below r²SCAN's, and its conduction-band bottom 0.20 eV above r²SCAN's, whose gap is 1.18 eV with the supercell's settings. These values leave out spin–orbit coupling, which narrows the ground state's gap by 0.11 eV. Unless it is said below, a deep level stays put while those edges move, so its depth changes by that edge's shift.", "The level (0/−1) is shallow: no deeper state of its hole was found by a search that began in PBEsol, and a hydrogen-like model with a calculated band mass of 0.76 free-electron masses binds it by roughly 0.053 eV.", "At a charge of −1, it has 3 P at 2.49 Å and 1 Se at 2.49 Å, where Ga had 3 P at 2.38 Å and 1 Se at 2.41 Å.", "These energies put the crystal 29 meV per atom above its competing phases of other formulas, which is within the functional's error, so it is taken as level with them, which narrows the chemical potentials' range or fixes them.", "With the Fermi level less than 0.01 eV below the conduction-band bottom its energy is below zero, so it would form until it had pushed the Fermi level back.", "The remaining notes are on the crystal's structure and ground state.", "Without spin–orbit coupling, a narrow gap in r²SCAN of a compound of Sb, Te, Hg or Tl can be too wide as well as too narrow."]}, "run_times": {"this_property": ["Our DFT code, r²SCAN single point (10 atoms, 49 k-points): 11 s on 4 vCPUs (AMD EPYC).", "Our DFT code, HSE06 single point with band energies (10 atoms, 100 k-points, bands at 2 k-points): 40 min on 16 vCPUs (AMD EPYC).", "Our DFT code, r²SCAN single point with band energies (10 atoms, 121 k-points, bands at 4 k-points): 13 s on 4 vCPUs (AMD EPYC).", "Our DFT code, r²SCAN DFPT Γ-point phonons, permittivity and Born charges with their ground state (10 atoms, 128 k-points, 1,024-point k-mesh for the density and further k-points of its own for the field's response): 2.3 min on 16 vCPUs (AMD EPYC).", "pydefect, finite-size charge corrections, 8 runs: 2 to 3 s each on 4 vCPUs (AMD EPYC), summing to 18 s.", "Its runs, timed or not, include those on the perfect crystal, and any on an element, but not those behind its hull of competing phases."]}}